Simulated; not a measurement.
{"formula": "SrZn2Sn2", "space_group": "P2_1/m", "property": "Seebeck coefficient against doping and temperature", "of": {"carriers": "holes"}, "method": {"name": "Boltzmann equation at a constant relaxation time, on r²SCAN's bands with spin–orbit coupling", "program": "The DFT code and BoltzTraP2 26.3.1", "known_error": "In our tests on six undoped semimetals at 300 K, it had the wrong sign in four, and missed the measured coefficients by 9 to 177 μV/K. In later tests with the DFT code on ScAs and WSi₂, whose bands overlap by over 1 eV, it had the right signs, and missed their small coefficients by up to 7 μV/K. Our only test on a doped crystal whose bands overlap by over 0.1 eV in r²SCAN was Cu₃SbSe₄, which is really a semiconductor, and there it missed measured coefficients by up to 340 μV/K."}, "notes": ["Each mass is that of one parabolic band with as many holes and the same conductivity or Seebeck coefficient. Those are of the holes alone, and count the undoped crystal's own among them.", "The values without an axis are for grains of all orientations side by side. In so low a symmetry the axes are the conductivity's principal ones, which are found anew at each doping and temperature.", "While one sign of carrier conducts, the coefficient depends on how the relaxation time changes with energy, and not on its length. The second set of values has scattering in proportion to the density of states, which in doped crystals missed measurements by more, nearly always falling short, and sometimes had the wrong sign. Among undoped semimetals it had the measured sign in CoSi, NbP, NbAs, TaAs and ScAs, but on r²SCAN's bands not in Fe₂VAl.", "Doping only moves the Fermi level in the static crystal's bands, which is crude at 10²¹ per cm³. Phonon drag and polarons are left out, and whether the crystal can be so doped or so heated isn't calculated."], "caution": "Some of these results are doubtful; see the notes after them.", "values": {"seebeck_coefficient_microvolt_per_K": null}, "structure": {"cell": {"a": 4.684, "b": 4.593, "c": 11.295, "beta": 90.91}, "sites": [["Sr", "2e", 0.2346, 0.25, 0.2456], ["Zn", "2e", 0.2486, 0.25, 0.6377], ["Zn", "2e", 0.7874, 0.25, 0.9987], ["Sn", "2e", 0.2871, 0.25, 0.8697], ["Sn", "2e", 0.7458, 0.25, 0.5017]], "relaxed_in": "r²SCAN", "starting_structure": "a calculated one from the Materials Project"}, "ground_state": {"method": "r²SCAN", "program": "dft", "energy_above_hull_meV_per_atom": 0, "magnetic_order": "none"}, "notes_on_the_results": {"notes": ["The interpolation misses further points by about 26 meV, which is more than our check allows. So the figures are only a guide, and aren't counted as this crystal's values.", "The undoped crystal's own electrons and holes change the coefficient by 10 μV/K or more up to 10²¹ per cm³ at 300 K, up to 10²¹ at 600 K and up to 10²¹ at 900 K, and the second set's often at heavier doping and lower temperature too. Those values, of which some even have their sign reversed, hang on the overlap, and on giving electrons and holes the same relaxation time. r²SCAN can close a real gap.", "The bands have an overlap of 0.97 eV, against an overlap of 0.98 eV without spin–orbit coupling. A narrow gap or an overlap can change much with the method, and these results with it.", "Within 0.3 eV of their top, the valence bands have maxima at the zone-boundary point k = (0, 0, 0.5) (one valley). Here k is in the reciprocal axes of the conventional cell. Valleys with a barrier of under 15 meV between them count as one.", "BoltzTraP2 interpolated the bands from 723 k-points that symmetry leaves distinct, and misses further points in and around the overlap by about 26 meV.", "If the real crystal has a gap, even HSE06 may leave it too narrow or closed, since the structure was relaxed without one, which can move the bonds that set it.", "The undoped values hang on the overlap, and the coefficient above all on the assumption that electrons and holes have the same relaxation time.", "No doping that was calculated gives the coefficient the carriers' own sign, so they have no power factor."]}, "run_times": {"this_property": ["r²SCAN+SOC single point with band energies, 4 runs (10 atoms, 210 k-points): from 43 s (bands at 52 k-points) to 2.1 min (bands at 284 k-points) on 16 vCPUs (AMD EPYC), summing to 6.0 min.", "BoltzTraP2, band interpolation and Boltzmann transport (10 atoms, 12 bands, 723 irreducible k-points): 32 s on 4 vCPUs (Intel Xeon).", "BoltzTraP2, band interpolation and search for valleys (10 atoms, 12 bands, 723 irreducible k-points): 26 s on 4 vCPUs (Intel Xeon).", "Together these used 99 vCPU-minutes."]}}